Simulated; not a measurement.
{"formula": "CaPt2Zn2", "space_group": "I4/mmm", "property": "relaxed structure and formation energy", "method": {"name": "r²SCAN", "program": "our DFT code", "known_error": "On alloys and other crystals with few anions or none in our tests, it missed measured formation enthalpies by 0.05 eV per atom and volumes by 1.5% on average. Its competing phases and elements may have used any of our builds. Put on one zero, their energies agreed within 0.13 meV per atom in nine of ten, but about one magnetic run in fifty ended in another state."}, "notes": ["A learned potential took the relaxation's first steps, and DFT finished it. No distortion of lower symmetry was looked for, except any that an order of spins or orbitals brings, so the crystal may be unstable against one.", "The values with spin–orbit coupling rest on a further run, with no atom moved. All the others leave it out. In our tests on six compounds, our DFT code and VASP differed by 0.01 eV per atom on average in the coupling's effect on the formation energy.", "The hull is built from a list of measured and predicted phases of these elements, in the same method. Most of those were relaxed by a learned potential and then loosely by DFT, which in a few left the potential's cell as it was.", "In our tests the cohesive energies of 22 transition metals missed by 0.4 eV per atom on average, and a compound carries its elements' errors in proportion.", "The states at the Fermi level are averaged over about 0.1 eV.", "A label such as Pt1 counts that element's sites, in the structure's order.", "The formation energy is relative to fcc Ca, fcc Pt and hcp Zn.", "Our list of phases has no other structure of this formula, so none was compared."], "structure": {"cell": {"a": 4.109, "c": 21.734}, "sites": [["Ca", "4e", 0, 0, 0.1306], ["Pt", "4d", 0, 0.5, 0.25], ["Pt", "4e", 0, 0, 0.4316], ["Zn", "4c", 0, 0.5, 0], ["Zn", "4e", 0, 0, 0.3182]], "relaxed_in": "r²SCAN", "before_relaxation": {"source": "a calculated one from the Alexandria database", "space_group": "I4/mmm", "cell": {"a": 4.132, "c": 22.122}, "sites": [["Ca", "4e", 0, 0, 0.1303], ["Pt", "4d", 0, 0.5, 0.25], ["Pt", "4e", 0, 0, 0.4311], ["Zn", "4c", 0, 0.5, 0], ["Zn", "4e", 0, 0, 0.3188]]}}, "values": {"formation_energy_eV_per_atom": -0.767, "energy_above_hull_meV_per_atom": 38, "cohesive_energy_eV_per_atom": 4.04, "band_gap_eV": 0.0, "states_at_fermi_level_per_eV_per_atom": 0.3, "unenhanced_sommerfeld_coefficient_mJ_per_K2_per_mol_of_atoms": 0.7, "density_g_per_cm3": 10.16, "volume_Å3_per_atom": 18.34, "magnetic_order": "none", "formation_energy_with_spin_orbit_eV_per_atom": -0.74, "band_gap_with_spin_orbit_eV": 0.0, "states_at_fermi_level_with_spin_orbit_per_eV_per_atom": 0.27, "dimensions_of_bonding": 3, "is_polar": false, "nearest_neighbours_Å": {"Pt–Zn": 2.46, "Ca–Zn": 3.11}, "neighbours": {"Ca": "8 Zn (4 at 3.11 and 4 at 3.50 Å) and 8 Pt (4 at 3.20 and 4 at 3.31 Å)", "Pt1": "4 Zn at 2.53 Å, 4 Pt at 2.91 Å and 4 Ca at 3.31 Å [distorted cuboctahedron]", "Pt2": "5 Zn (1 at 2.46 and 4 at 2.54 Å), 1 Pt at 2.97 Å and 4 Ca at 3.20 Å", "Zn1": "4 Pt at 2.54 Å, 4 Zn at 2.91 Å and 4 Ca at 3.50 Å", "Zn2": "5 Pt (1 at 2.46 and 4 at 2.53 Å) and 4 Ca at 3.11 Å"}, "lowest_mixture_of_other_formulas": [{"formula": "CaPt2Zn3", "space_group": "P6/mmm", "share_of_atoms": 0.6, "formation_energy_eV_per_atom": -0.729, "structure_is_by_analogy": true}, {"formula": "CaPt2Zn", "space_group": "R-3m", "share_of_atoms": 0.4, "formation_energy_eV_per_atom": -0.917, "structure_is_by_analogy": true}], "energy_above_that_mixture_meV_per_atom": 38}, "notes_on_the_results": {"notes": ["The relaxed crystal is itself among the listed phases, one from Alexandria.", "No lower state came from starting with parallel spins."]}, "run_times": {"relaxation_and_ground_state": ["The learned potential PET-MAD, first guess at the structure, which DFT may not use (10 atoms): 20 s on 4 vCPUs (AMD EPYC).", "Our DFT code, r²SCAN single point, 5 runs (10 atoms): from 6 s (243 k-points, light settings) to 15 s (243 k-points, spin-polarised, light settings) on 4 vCPUs (AMD EPYC), summing to 53 s.", "Our DFT code, r²SCAN relaxation (10 atoms, 243 k-points, 5 steps): 8 s on 16 vCPUs (AMD EPYC).", "Our DFT code, r²SCAN single point with band energies (10 atoms, 256 k-points, bands at 119 k-points): 11 s on 16 vCPUs (AMD EPYC).", "Our DFT code, r²SCAN single point with density of states (10 atoms, 147 k-points, 1,176-point k-mesh for the density of states): 23 s on 4 vCPUs (AMD EPYC).", "Our DFT code, r²SCAN+SOC single point with density of states (10 atoms, 147 k-points, 1,176-point k-mesh for the density of states): 25 s on 16 vCPUs (AMD EPYC).", "Together these used 18 vCPU-minutes."]}}